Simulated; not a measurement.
{"formula": "Y6SnSe5", "space_group": "C2/m", "property": "Mössbauer parameters", "of": {"nucleus": "119Sn"}, "method": {"name": "r²SCAN+rVV10", "program": "dft", "known_error": "In our tests its isomer shifts missed 27 measured ones by 0.12 mm/s on average, and its splittings were typically a quarter off, and too large for tin(II)."}, "notes": ["The parameters are for atoms at rest. Velocities are for the γ ray of 23.87 keV. The splitting has the sign of eQVzz, for the excited level's tabulated quadrupole moment Q of −132 mb (Stone, IAEA, INDC(NDS)-0833, 2021).", "The isomer shift is against CaSnO₃ or SnO₂, from the density at the nucleus by a straight line that is fitted to the measured shifts of 27 sites. How well it ranks similar crystals hasn't been tested.", "Spin–orbit coupling is left out, which can move the gradients at and beside Sn. In our tests it moved some heavy elements' by next to nothing, and Bi's in Bi₂Se₃ by over half."], "caution": "Some of these results are doubtful; see the notes after them.", "structure": {"cell": {"a": 7.144, "b": 12.357, "c": 7.131, "beta": 109.47}, "sites": [["Y", "4i", 0.2533, 0, 0.747], ["Y", "8j", 0.2465, 0.3314, 0.7452], ["Sn", "2a", 0, 0, 0], ["Se", "2d", 0, 0.5, 0.5], ["Se", "4g", 0, 0.3328, 0], ["Se", "4h", 0, 0.1653, 0.5]], "relaxed_in": "r²SCAN+rVV10", "starting_structure": "a calculated one from the Alexandria database"}, "values": {"sites": {"Sn": {"isomer_shift_mm_per_s": 1.86, "quadrupole_splitting_mm_per_s": -0.01}}}, "ground_state": {"method": "r²SCAN+rVV10", "program": "dft", "energy_above_hull_meV_per_atom": 4, "magnetic_order": "none"}, "notes_on_the_results": {"notes": ["At Sn, a coarser mesh of k-points changes the quadrupole splitting by 0.01 mm/s.", "So its gradient, in 10²¹ V/m², isn't given as a value: Vzz = +0.141 towards a neighbouring Y and η = 0.01.", "By Löwdin's projections, Sn's valence shell holds 1.33 s and 3.43 p electrons, of which the p orbital along the axis of Vzz holds 1.14 electrons, and the two across it 1.14 each on average. These counts move charge from anions to cations, so they compare only between sites with like neighbours, and to about 0.03 electron. In our tests an imbalance of under 0.2 electron followed the gradient poorly. In a few test crystals an s electron was worth about +3.6 mm/s of shift, and a p electron −0.4."]}, "run_times": {"this_property": ["r²SCAN+rVV10 single point with electric field gradients, 2 runs (12 atoms): 17 s (288 k-points) and 24 s (9×9×9 k-mesh) on 16 vCPUs (AMD EPYC).", "r²SCAN+rVV10 single point (12 atoms, 288 k-points): 25 s on 16 vCPUs (AMD EPYC).", "Together these used 18 vCPU-minutes."]}}